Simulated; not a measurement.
{"formula": "NaAg2SbCl8", "space_group": "P-1", "property": "spin–orbit splittings at the band edges", "method": {"name": "r²SCAN with spin–orbit coupling", "program": "dft", "known_error": "In our tests on 11 semiconductors with no atom heavier than tellurium, r²SCAN's split-off energies were typically 5% under the measured ones (in Carrier and Wei, arXiv:cond-mat/0403409), while its gaps are usually too narrow, and its spin splittings have had only one test against measurement (Sakano et al., arXiv:1205.3005)."}, "notes": ["The bands, and so the gap, were made self-consistent with spin–orbit coupling, with no atom moved.", "The crystal has an inversion, which with time reversal keeps every level twofold, so no band's spins are split.", "Coordinates of k are in the reciprocal axes of the conventional cell.", "The remaining notes are on the crystal's structure and ground state.", "r²SCAN+rVV10 puts Cu's and Ag's filled d levels too high, so such a compound's gap is typically 1 to 2 eV too narrow, and can close."], "caution": "The crystal's structure or ground state is in some doubt; see the notes after the results.", "values": {"r²SCAN_gap_without_the_coupling_eV": 0.83, "r²SCAN_gap_with_the_coupling_eV": 0.82, "valence_top_at": "near k = (0.33, 0.38, −0.12)", "conduction_bottom_at": "Γ", "valence_spin_splitting_meV": 0, "valence_spin_splitting_coefficient_α_eV_Å": 0, "conduction_spin_splitting_meV": 0, "conduction_spin_splitting_coefficient_α_eV_Å": 0}, "structure": {"cell": {"a": 6.24, "b": 5.956, "c": 8.112, "alpha": 84.84, "beta": 93.96, "gamma": 88.63}, "sites": [["Na", "1a", 0, 0, 0], ["Ag", "2i", 0.439, 0.5971, 0.7813], ["Sb", "1b", 0, 0, 0.5], ["Cl", "2i", 0.136, 0.2507, 0.2828], ["Cl", "2i", 0.1905, 0.1981, 0.708], ["Cl", "2i", 0.3125, 0.7491, 0.492], ["Cl", "2i", 0.3361, 0.7238, 0.0538]], "relaxed_in": "r²SCAN+rVV10", "starting_structure": "a calculated one from the Alexandria database"}, "ground_state": {"method": "r²SCAN+rVV10", "program": "dft", "energy_above_hull_meV_per_atom": 59, "magnetic_order": "none"}, "notes_on_the_results": {"notes": ["Without the coupling, neither edge is a threefold level that lies clear of the other bands, so no split-off energy is given.", "The remaining notes are on the crystal's structure and ground state.", "The crystal's relaxation moved far from the starting structure."]}, "run_times": {"this_property": ["r²SCAN single point (12 atoms, 36 k-points): 15 s on 4 vCPUs (Intel Xeon).", "r²SCAN single point (12 atoms, 144 k-points): 6 s on 16 vCPUs (AMD EPYC).", "r²SCAN single point with band energies, 2 runs (12 atoms, 80 k-points): 12 s (bands at 22 k-points) and 22 s (bands at 260 k-points) on 16 vCPUs (Intel Xeon).", "r²SCAN+SOC single point with band energies (12 atoms, 60 k-points, with a search for the band edges over many further k-points): 32 s on 16 vCPUs (Intel Xeon).", "Together these used 20 vCPU-minutes."]}}